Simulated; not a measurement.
{"formula": "Sc5Ga3", "space_group": "P6_3/mcm", "property": "relaxed structure and ground state", "method": {"name": "PBEsol", "program": "dft", "in_general": "The crystal is relaxed with density functional theory in a plane-wave PAW code, using PBEsol, a GGA functional, with spin. DFT starts from a learned potential's guess (PET-MAD or PET-OMat) where that lies near the starting structure, and from the starting structure too where the guess goes far. A few collinear magnetic orders are tried wherever a moment survives, and the relaxation keeps the starting symmetry unless such an order lowers it. All this is at 0 K, for perfectly ordered crystals, without zero-point energy, spin–orbit coupling, a Hubbard U or long-range dispersion forces."}, "values": {"volume_Å3_per_atom": 20.36, "density_g_per_cm3": 4.42, "formation_energy_eV_per_atom": -0.547, "band_gap_eV": 0.0, "magnetic_order": "none"}, "structure": {"cell": {"a": 8.013, "c": 5.858}, "sites": [["Sc", "4d", "1/3", "2/3", 0], ["Sc", "6g", 0.2416, 0, 0.25], ["Ga", "6g", 0.6005, 0, 0.25]], "relaxed_in": "PBEsol", "starting_structure": "a calculated one from the Materials Project", "before_relaxation": {"space_group": "P6_3/mcm", "cell": {"a": 8.092, "c": 5.948}, "sites": [["Sc", "4d", "1/3", "2/3", 0], ["Sc", "6g", 0.2447, 0, 0.25], ["Ga", "6g", 0.603, 0, 0.25]]}}, "notes_on_the_results": {"notes": ["Relaxed Sc₅Ga₃: space group P6_3/mcm, 16 atoms in the primitive cell, 20.36 Å³ per atom, 4.42 g/cm³", "Neighbours: Sc1 has 6 Ga at 2.85 Å and 8 Sc (2 at 2.93 and 6 at 3.43 Å). Sc2 has 5 Ga (2 at 2.79, 1 at 2.88 and 2 at 3.19 Å) and 10 Sc (2 at 3.35, 4 at 3.43 and 4 at 3.51 Å). Ga has 9 Sc at 2.79 to 3.19 Å. The shortest Ga–Ga distance is 3.34 Å.", "Formation energy: −0.547 eV per atom, from hcp Sc (space group P6_3/mmc) and α-Ga (space group Cmce).", "Magnetism: no moments. No lower state came from starting with parallel or opposed spins.", "Band gap (PBEsol): none, so it is a metal. The density of states at the Fermi level, averaged over about 0.1 eV, is 1.28 per eV per atom."]}, "run_times": {"this_calculation": ["The learned potential PET-MAD, first guess at the structure, which DFT may not use (16 atoms): 12 s on 4 vCPUs (Intel Xeon).", "PBEsol single point, 13 runs (16 atoms): from 8 s (150 k-points, light settings) to 45 s (150 k-points, spin-polarised, light settings) on 4 vCPUs, summing to 5.1 min.", "PBEsol single point, 5 runs (spin-polarised, light settings): from 21 s (16 atoms, 150 k-points) to 76 s (32 atoms, 108 k-points) on 16 vCPUs, summing to 2.9 min.", "PBEsol relaxation (16 atoms, 150 k-points, 6 steps): 22 s on 16 vCPUs (AMD EPYC).", "PBEsol single point with band energies (16 atoms, 175 k-points, bands at 78 k-points): 7 s on 16 vCPUs (AMD EPYC).", "Together these used 76 vCPU-minutes."]}}